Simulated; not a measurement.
{"formula": "GaO(OH)", "space_group": "Pmn2_1", "property": "elastic stiffness", "method": {"name": "r²SCAN, from the stresses under strains of about 1% with the atoms relaxed, at 0 K", "program": "dft", "known_error": "In our tests of r²SCAN on semiconductors and insulators without moments, the bulk modulus was typically 6% from the measured one (167 crystals), and the shear modulus 4%, mostly too high (57)."}, "notes": ["The constants are the independent ones, in Voigt's notation, with x along a and y in the plane of a and b.", "The first three moduli are a polycrystal's, as Hill's means of Reuss's and Voigt's bounds, and they give the sound speeds and the Debye temperature. The hydrostatic bulk modulus is a single crystal's, in the limit of zero pressure. The minimum conductivity is Cahill's estimate of what vibrations alone would carry in the same solid fully disordered, at high temperature, and isn't the crystal's.", "An elastically stable crystal can still have unstable vibrations.", "The remaining notes are on the crystal's structure and ground state.", "A real form can lie above another if it is made at high pressure or temperature. DFT can also misrank two forms, as r²SCAN puts rutile above anatase, and hcp Co above bcc.", "The gap in r²SCAN is typically 20 to 30% too narrow, by our tests."], "values": {"bulk_modulus_GPa": 153, "shear_modulus_GPa": 101, "young_modulus_GPa": 249, "poisson_ratio": 0.23, "elastically_stable": true, "elastic_constants_GPa": {"C11": 362, "C12": 85.1, "C13": 116, "C22": 263, "C23": 56.9, "C33": 272, "C44": 130, "C55": 88.5, "C66": 83.0}, "density_g_per_cm3": 5.41, "hydrostatic_bulk_modulus_GPa": 150, "bulk_modulus_bounds_GPa": [150, 157], "shear_modulus_bounds_GPa": [99.4, 103], "universal_anisotropy_index": 0.22, "bulk_over_shear_modulus": 1.52, "young_moduli_along_x_y_z_GPa": [298, 239, 231], "linear_compressibilities_along_x_y_z_per_TPa": [1.28, 2.84, 2.54], "longitudinal_sound_speed_km_per_s": 7.3, "transverse_sound_speed_km_per_s": 4.32, "mean_sound_speed_km_per_s": 4.79, "debye_temperature_K": 716, "minimum_lattice_thermal_conductivity_W_per_m_K": 2.2}, "measured": ["Measured on GaO(OH) (orthorhombic, Pnma): density 5.23 g/cm³ (298 K).", "Measured on GaOOH (phase not stated): density 5.23 g/cm³ (orthorhombic).", "Measured on Ga2O3H2O (orthorhombic, Pnma): density 5.2 g/cm³."], "structure": {"cell": {"a": 2.958, "b": 4.346, "c": 4.905}, "sites": [["Ga", "2a", 0, 0.2216, 0], ["O", "2a", 0, 0.0068, 0.3473], ["O", "2a", 0, 0.4983, 0.642], ["H", "2a", 0, 0.3117, 0.5184]], "relaxed_in": "r²SCAN", "starting_structure": "a calculated one from the Materials Project"}, "ground_state": {"method": "r²SCAN", "program": "dft", "energy_above_hull_meV_per_atom": 14, "magnetic_order": "none"}, "notes_on_the_results": {"notes": ["The remaining notes are on the crystal's structure and ground state.", "The crystal lies 14 meV per atom above another structure of this formula, a measured one (COD 2106422) in space group Pnma."]}, "run_times": {"this_property": ["r²SCAN relaxation in a fixed cell for the elastic constants, 7 runs (8 atoms, 280 k-points): from 11 s (6 steps) to 21 s (5 steps) on 4 vCPUs, summing to 1.9 min."]}}